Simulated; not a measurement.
{"formula": "ZnC4O4·2H2O", "space_group": "C2/c", "property": "refractive index and optical absorption", "method": {"name": "r²SCAN by independent particles, moved to HSE06's gap, without excitons, local fields, phonons or spin–orbit coupling", "program": "dft", "known_error": "In our tests on 54 crystals with direct gaps over 1.2 eV, it missed the refractive index measured below the gap by 3% on average, while Abbe numbers were about a quarter too high, and absorption near the edge was often only half the measured."}, "notes": ["Local fields, which are strong in a molecule or a molecular ion, would lower the index most along its bonds, and can halve the birefringence, though they hardly changed a carbonate's.", "Coordinates of k are in the reciprocal axes of the conventional cell.", "The remaining notes are on the crystal's structure and ground state.", "The gap in r²SCAN is typically 20 to 30% too narrow, by our tests."], "structure": {"cell": {"a": 13.133, "b": 7.17, "c": 7.753, "beta": 123.65}, "sites": [["Zn", "4c", 0.25, 0.25, 0], ["H", "8f", 0.0268, 0.1862, 0.941], ["H", "8f", 0.1388, 0.0782, 0.1329], ["C", "8f", 0.0417, 0.3716, 0.3401], ["C", "8f", 0.1397, 0.3817, 0.5564], ["O", "8f", 0.1068, 0.1293, 0.9952], ["O", "8f", 0.1257, 0.2876, 0.6797], ["O", "8f", 0.2301, 0.4824, 0.6057]], "relaxed_in": "r²SCAN", "starting_structure": "a measured one from the Crystallography Open Database"}, "values": {"refractive_index_at_long_wavelengths": 1.69, "electronic_permittivity": 2.84, "refractive_index_at_589_nm": 1.72, "refractive_index_at_589_nm_by_polarisation": {"along b": 1.57, "at 16° from a": 1.62, "at 50° from c": 1.94}, "birefringence_at_long_wavelengths": 0.34, "birefringence_at_589_nm": 0.376, "abbe_number": 32, "onset_of_direct_absorption_at_1_per_μm_eV": 5.53, "onset_above_band_gap_eV": 0.05, "onset_of_direct_absorption_at_10_per_μm_eV": 5.56, "direct_absorption_at_589_nm_per_μm": 0, "efficiency_of_an_ideal_solar_cell_0.5_μm_thick_by_direct_absorption_percent": 0.0}, "ground_state": {"method": "r²SCAN", "program": "dft", "energy_above_hull_meV_per_atom": 222, "magnetic_order": "none"}, "notes_on_the_results": {"notes": ["Every transition is moved up by 1.28 eV, which makes the least direct gap 5.53 eV, as in HSE06. The band gap in HSE06 is 5.47 eV, and without phonons nothing is absorbed between the two.", "The transition across r²SCAN's least direct gap, at the zone-boundary point k = (1, 0, 0), is allowed: its Kane energy 2|p|²/m is 1.05 eV, as a mean over polarisations.", "Some polarisation reaches 1 per μm at 5.53 eV, and at 5.63 eV all of them do, a spread of 0.10 eV. The first polarisation lies at 49° from c and the last at 12° from a, 87° apart.", "Up to 13 eV, the mean ε₂, smoothed, has peaks of 5.3 at 6.5 eV and 2.1 at 10.8 eV.", "The onsets share the error of HSE06's gap. In our tests on crystals other than halides to which it gave 4 to 6 eV, HSE06 missed 14 measured band gaps by 0.4 eV on average, nearly always too narrow, and 28 edges of absorption by as much, either way."]}, "run_times": {"this_property": ["HSE06 single point with band energies (30 atoms, 16 k-points, bands at 7 k-points): 24 s on 16 vCPUs (AMD EPYC).", "r²SCAN single point with independent-particle optics, 2 runs (30 atoms, 48 k-points): 20 s (1 k-point for the optics, 46 empty bands) and 15 min (74 empty bands) on 4 vCPUs (AMD EPYC).", "Together these used 67 vCPU-minutes."]}}